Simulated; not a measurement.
{"formula": "GaAl3As4", "space_group": "P-43m", "property": "Seebeck coefficient against doping and temperature", "of": {"carriers": "holes"}, "method": {"name": "Boltzmann equation at a constant relaxation time, on HSE06's bands with spin–orbit coupling, as our own script fitted them to its levels and r²SCAN's", "program": "The DFT code and BoltzTraP2 26.3.1"}, "notes": ["BoltzTraP2 interpolated the bands from 137 k-points that symmetry leaves distinct, and misses further points near the edges by about 1 meV.", "Each mass is that of one parabolic band with as many holes and the same conductivity or Seebeck coefficient.", "While one sign of carrier conducts, the coefficient depends on how the relaxation time changes with energy, and not on its length. The second set of values has scattering in proportion to the density of states, which in doped crystals missed measurements by more, nearly always falling short, and sometimes had the wrong sign.", "Doping only moves the Fermi level in the static crystal's bands, which is crude at 10²¹ per cm³. Phonon drag and polarons are left out, and whether the crystal can be so doped or so heated isn't calculated.", "The remaining notes are on the crystal's structure and ground state.", "The gap in r²SCAN is typically 20 to 30% too narrow, by our tests."], "caution": "Some of these results are doubtful; see the notes after them.", "values": {"net_doping_per_cm3": [1e+18, 1e+19, 1e+20, 1e+21], "seebeck_coefficient_microvolt_per_K": {"300 K": [479, 285, 125, 45], "600 K": [593, 396, 214, 87], "900 K": [664, 466, 276, 124]}, "seebeck_coefficient_with_scattering_by_density_of_states_microvolt_per_K": {"300 K": [412, 221, 71, 22], "600 K": [515, 319, 142, 46], "900 K": [580, 383, 197, 71]}, "conductivity_over_relaxation_time_1e18_per_ohm_m_s": {"300 K": [0.054, 0.53, 5.0, 45], "600 K": [0.05, 0.5, 4.8, 45], "900 K": [0.048, 0.48, 4.7, 45]}, "undoped_seebeck_coefficient_microvolt_per_K": {"900 K": -371}, "undoped_seebeck_coefficient_with_scattering_by_density_of_states_microvolt_per_K": {"900 K": -903}, "undoped_conductivity_over_relaxation_time_1e18_per_ohm_m_s": {"900 K": 7.5e-05}, "undoped_carriers_of_each_sign_per_cm3": {"900 K": 540000000000000.0}, "fermi_level_below_the_valence_band_top_eV": {"300 K": [-0.08, -0.01, 0.08, 0.3], "600 K": [-0.22, -0.09, 0.04, 0.29], "900 K": [-0.38, -0.2, -0.01, 0.27]}, "conductivity_mass_in_electron_masses": {"300 K": [0.53, 0.53, 0.56, 0.63], "600 K": [0.57, 0.57, 0.58, 0.63], "900 K": [0.59, 0.59, 0.6, 0.63]}, "seebeck_mass_in_electron_masses": {"300 K": [0.89, 0.91, 1.0, 1.5], "600 K": [1.1, 1.1, 1.2, 1.5], "900 K": [1.2, 1.3, 1.3, 1.6]}, "highest_power_factor_over_relaxation_time_1e10_W_per_m_K2_s": {"300 K": 9.0, "600 K": 34, "900 K": 69}, "doping_at_that_power_factor_per_cm3": {"300 K": 1e+21, "600 K": 1e+21, "900 K": 1e+21}, "seebeck_coefficient_at_that_power_factor_microvolt_per_K": {"300 K": 45, "600 K": 87, "900 K": 124}, "with_a_coefficient_of_at_least_100_microvolt_per_K": {"highest_power_factor_over_relaxation_time_1e10_W_per_m_K2_s": {"300 K": 8.2, "600 K": 33}, "doping_at_that_power_factor_per_cm3": {"300 K": 2e+20, "600 K": 7e+20}, "seebeck_coefficient_at_that_power_factor_microvolt_per_K": {"300 K": 101, "600 K": 101}}, "gap_of_these_bands_eV": 1.79}, "structure": {"cell": {"a": 5.677}, "sites": [["Ga", "1a", 0, 0, 0], ["Al", "3c", 0, 0.5, 0.5], ["As", "4e", 0.2504, 0.2504, 0.2504]], "relaxed_in": "r²SCAN", "starting_structure": "an ordered model of a disordered alloy, made by putting other elements into a structure from the Materials Project or the Crystallography Open Database and relaxing it with the learned potential PET-OMat"}, "ground_state": {"method": "r²SCAN", "program": "dft", "energy_above_hull_meV_per_atom": 3, "magnetic_order": "none"}, "notes_on_the_results": {"notes": ["The bands are r²SCAN's, corrected by a fit to HSE06's own levels at 44 k-points. Near the edges the fit misses a point that is left out of it by about 4 meV, on average.", "The bands have a gap of 1.79 eV, against a gap of 1.42 eV in r²SCAN with spin–orbit coupling.", "Within 0.3 eV of their top, the valence bands have maxima at Γ (one valley, shared by 2 bands).", "The undoped values hang on the gap, and the coefficient above all on the assumption that electrons and holes have the same relaxation time. At 900 K they hold only for a perfect crystal, since a real one's defects can outnumber so few carriers. At 900 K the coefficient can be tens of μV/K off, since the sums count no state over 18 kT from the Fermi level. At 300 and 600 K the gap is too wide for the sums to give them.", "The highest power factor is sought among the dopings of 10¹⁷ to 10²¹ per cm³ that give the coefficient the carriers' own sign, and leave the Fermi level within 0.5 eV of the gap. At 300, 600 and 900 K it is still rising at one of those limits. At 300 and 600 K its coefficient is under 100 μV/K in size, so the carriers' own conduction of heat would leave a poor thermoelectric."], "on_the_method": {"known_error": "In our only tests with gaps over 1 eV in r²SCAN, on three oxides and TiCoSb, whose gaps reach 2.2 eV, it fell short of all 14 measured coefficients, typically by a third."}}, "run_times": {"this_property": ["r²SCAN+SOC single point with band energies, 4 runs (8 atoms, 54 k-points): from 12 s (bands at 4 k-points) to 21 s (bands at 19 k-points) on 4 vCPUs (AMD EPYC), summing to 61 s.", "r²SCAN+SOC single point with band energies, 2 runs (8 atoms, 54 k-points): 18 s (bands at 69 k-points) and 18 s (bands at 75 k-points) on 16 vCPUs (AMD EPYC).", "Gaussian-process model of a hybrid's correction to the bands, 3 runs: 1 to 2 s each on 4 vCPUs, summing to 5 s.", "HSE06+SOC single point with band energies, 2 runs (8 atoms, 3×3×3 k-mesh, light settings): 2.9 min (bands at 22 k-points) and 3.0 min (bands at 18 k-points) on 16 vCPUs (AMD EPYC).", "BoltzTraP2, band interpolation and Boltzmann transport (8 atoms, 28 bands, 137 irreducible k-points): 15 s on 4 vCPUs (AMD EPYC).", "BoltzTraP2, band interpolation and search for valleys (8 atoms, 28 bands, 137 irreducible k-points): 14 s on 4 vCPUs (AMD EPYC).", "Together these used 1.8 vCPU-hours."]}}